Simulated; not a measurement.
{"formula": "Mg2Ir2Al3", "space_group": "C2/m", "property": "optical response and colour of a metal", "method": {"name": "r²SCAN", "program": "dft", "known_error": "In our tests on 21 metals, its reflectance near 633 nm missed the measured one by 4 percentage points in the median, but by 19 to 28 in copper, TiN and AuAl₂, and in an earlier test by 38 in VN."}, "notes": ["The spectrum is that of independent particles, without local fields or spin–orbit coupling. The free electrons' damping isn't calculated, but taken as 0.1 eV. The transitions between bands are smeared by 0.1 eV, and their lifetimes, which would smooth peaks and dips, are left out.", "A reflectance is a flat surface's at normal incidence, and the colour is that of its mirror reflection in daylight. They and ε are means over polarisations. The film is free-standing and has that mean ε, and the sunlight is AM1.5G. The sphere is far smaller than the wavelength, and a value for a range is a mean over photon energy.", "The lowest plasmon is taken as the first energy at which ε₁ rises through zero with an ε₂ under 2, or under 5 if that zero is sharp. The strongest peak of energy loss can lie far higher. Over 8 eV ε₁ often grazes zero, so the plasmon can be many eV wide, and another zero could have counted. Its energy hasn't been tested against measurement."], "structure": {"cell": {"a": 9.58, "b": 3.889, "c": 6.948, "beta": 113.18}, "sites": [["Mg", "4i", 0.348, 0, 0.1971], ["Ir", "4i", 0.3629, 0, 0.7914], ["Al", "2a", 0, 0, 0], ["Al", "4i", 0.1406, 0, 0.4439]], "relaxed_in": "r²SCAN", "starting_structure": "a calculated one from the Alexandria database"}, "values": {"unscreened_plasma_energy_of_free_electrons_eV": 4.67, "least_unscreened_plasma_energy_over_polarisations_eV": 3.54, "polarisation_of_plasmon_and_onset": "in the direction in which the crystal conducts best", "lowest_plasmon_eV": 17.75, "interband_onset_eV": null, "reflectance_percent": {"450 nm": 46, "550 nm": 47, "633 nm": 49, "650 nm": 51}, "permittivity_at_633_nm": {"ε1": -3.2, "ε2": 11}, "interband_ε2": {"0.5 eV": 60, "0.75 eV": 43, "1 eV": 34, "1.25 eV": 25, "1.5 eV": 19, "2 eV": 11, "3 eV": 12, "5 eV": 6.9}, "plasmonic_quality_−ε1/ε2_at_633_nm": 0.29, "colour_CIELAB": {"L*": 75, "a*": 0, "b*": 2, "C*": 2}, "sunlight_absorbed_by_an_opaque_piece_percent": 41, "daylight_through_a_10_nm_film_percent": 35, "width_of_hyperbolic_range_eV": 0.0, "absorption_of_a_small_sphere_in_water_um2_per_um3": {"400 to 700 nm": 19, "700 to 1350 nm": 6.6}, "mean_interband_ε2_from_800_to_2500_nm": 35}, "ground_state": {"method": "r²SCAN", "program": "dft", "energy_above_hull_meV_per_atom": 53, "magnetic_order": "none"}, "notes_on_the_results": {"notes": ["The free electrons' plasma energy is 4.67 eV (5.5 along b, 4.7 perpendicular to the ab plane and 3.5 along a). The plasmon is given for light polarised in the direction in which the crystal conducts best. With the transitions between bands, the lowest plasmon lies at 17.75 eV, where that polarisation's ε₁ rises through zero and ε₂, with the free electrons' part, is 0.54.", "For light polarised in the direction in which the crystal conducts best, the ε₂ of the transitions between bands is already over 1 at 0.3 eV, the lowest energy that is looked at, so no onset is given. A clear window, in which it stays under 1 just above the plasmon, is looked for only where the plasmon lies under 5 eV.", "At 633 nm, by axis, ε is −12 + 14i along b, −0.85 + 8.6i at 22° from c and 3.0 + 10i at 45° from a. Depending on the polarisation, the reflectance runs from 38 to 68%, a contrast of 30 points.", "The absorption of a small sphere of it in water has no strong, clear peak between 0.5 and 5 eV, but rises to 71 μm² per μm³ by 5 eV. The sphere's plasmon needs ε₁ near −3.5 and a small ε₂.", "From 1.84 eV to 4.05 eV, ε₁ is negative for one polarisation and positive for another, and that is the widest of several such stretches. But to count as hyperbolic it has to be larger in size than ε₂ in both, and no such range is 0.05 eV wide. Within that stretch it comes nearest at 2.16 eV, where ε is −8.2 + 14i along b and 5.0 + 12i at 36° from a."]}, "run_times": {"this_property": ["r²SCAN single point with independent-particle optics (7 atoms, 525 k-points, 79 bands, k·p interpolation between the k-points): 75 s on 4 vCPUs (Intel Xeon)."]}}